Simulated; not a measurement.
{"material": "amorphous Zn₀.₆Ti₀.₄O₁.₄ on GaN", "family": "amorphous insulators on GaN and silicon carbide", "design": {"channel": "GaN", "host": "Zn", "guest": "Ti", "share": 0.4, "nitrogen": 0}, "what": "one periodic stack of amorphous Zn₀.₆Ti₀.₄O₁.₄ and GaN(0001), with two interfaces", "formula": "Ga120Ti21Zn32H18N120O83", "method": "Quenched from the melt with the learned potential PET-MAD, and partly relaxed in r²SCAN with the channel's inner planes held. The barriers use this stack's line-up, HSE06 edges for the channel, and dielectric-dependent PBE0 edges for the vibrating glass. The channel is two mirrored halves, whose backs are capped with hydrogen and face each other across a gap.", "check_against_measurements": {"summary": "Barriers for holes were compared with 18 photoemission values from three groups, mostly of simple oxides on GaN. A change of insulator within one group's values was 0.63 eV off, against 1.03 eV for predicting no change, but among the metal oxides alone it was hardly better than predicting no change. Barriers for electrons failed the same check (1.6 eV off, no better than no change), and oxynitrides, the interface's own dipole and the other properties are unchecked.", "properties": {"barrier for holes": {"bar": "missed, with an error in a change of 0.63 eV, where 0.5 was allowed and predicting no change gives 1.03", "least_change_taken_as_resolved": "0.65 eV"}}, "failed": {"barrier for electrons": "an error in a change of 1.63 eV, against a bar of 0.50 and 1.60 for predicting no change"}}, "known_limit": "Against 12 measured cases on GaN and SiC, ten of this method's conduction edges were within about 0.8 eV, as often high as low. MgO's was about 3 eV too low, and that of an oxide of Al and Ti 1.5 eV too high. So a change in the barrier for electrons between insulators was no better than predicting none.", "caveats": ["By our own rule, a cell is partly crystallised if its cations' strongest Bragg peak is over half a perfect crystal's. Glassy ones have 0.15 to 0.4 of it, and some lie between.", "The hybrid's gaps of these glasses can miss those of real films by about 2 eV either way. Silica's is 9.9 eV against a measured 8.9 (Afanas'ev and Stesmans, 2000), and MgO's barriers on GaN are 2.3 eV for holes and 0.1 for electrons, against a measured 1.2 and 2.8 (Supardan and colleagues, 2019)."], "against_photoemission": "This very pair wasn't compared. In the check's ZnO on GaN, the barrier for holes is 0.71 eV below one group's measured value. This design may miss by another amount.", "quench_ps": 14.4, "partly_crystallised": false, "strongest_bragg_peak_of_the_cations": 0.204, "barriers_ev": {"electrons": 0.806, "holes": 0.838}, "r2scan_gap_at_one_k_point_ev": 2.427, "largest_force_left_ev_angstrom": 0.066, "structure_from_learned_potential": {"lattice_angstrom": [[9.567, 5.524, 0.0], [-9.567, 5.524, 0.0], [0.0, 0.0, 49.046]], "sites_fractional": [["Ga", 0.0001, 0.503, 0.5725], ["Ga", 0.1667, 0.84, 0.5732], ["Ga", 0.9997, 0.0013, 0.5719], ["Ga", 0.1662, 0.3347, 0.5709], ["Ga", 0.3345, 0.6696, 0.572], ["Ga", 0.3386, 0.1714, 0.572], ["Ga", 0.4983, 0.504, 0.5712], ["Ga", 0.6661, 0.834, 0.5715], ["Ga", 0.5024, 0.0031, 0.571], ["Ga", 0.6667, 0.337, 0.5723], ["Ga", 0.8347, 0.673, 0.5729], ["Ga", 0.8296, 0.166, 0.5701], ["N", 0.167, 0.6705, 0.5602], ["N", 0.3357, 0.0036, 0.5589], ["N", 0.1679, 0.1677, 0.5595], ["N", 0.3309, 0.5022, 0.5586], ["N", 0.5007, 0.8352, 0.5584], ["N", 0.5014, 0.339, 0.5585], ["N", 0.6668, 0.6685, 0.5586], ["N", 0.8328, 0.0005, 0.5587], ["N", 0.6666, 0.1714, 0.5583], ["N", 0.8345, 0.5049, 0.56], ["N", 0.0002, 0.8354, 0.5588], ["N", 0.9986, 0.3344, 0.5587], ["Ga", 0.1668, 0.6675, 0.5198], ["Ga", 0.3334, 0.0003, 0.5193], ["Ga", 0.167, 0.1664, 0.5193], ["Ga", 0.3333, 0.5005, 0.5189], ["Ga", 0.5002, 0.8335, 0.5189], ["Ga", 0.5002, 0.334, 0.5191], ["Ga", 0.667, 0.6668, 0.5191], ["Ga", 0.8333, 0.9996, 0.5189], ["Ga", 0.6663, 0.1675, 0.5188], ["Ga", 0.8334, 0.5008, 0.5197], ["Ga", 0.0001, 0.8332, 0.5193], ["Ga", 1.0, 0.3338, 0.519], ["N", 0.0, 0.5, 0.5061], ["N", 0.1667, 0.8333, 0.5061], ["N", 0.0, 0.0, 0.5061], ["N", 0.1667, 0.3333, 0.5061], ["N", 0.3333, 0.6667, 0.5061], ["N", 0.3333, 0.1667, 0.5061], ["N", 0.5, 0.5, 0.5061], ["N", 0.6667, 0.8333, 0.5061], ["N", 0.5, 0.0, 0.5061], ["N", 0.6667, 0.3333, 0.5061], ["N", 0.8333, 0.6667, 0.5061], ["N", 0.8333, 0.1667, 0.5061], ["Ga", 0.0, 0.5, 0.4662], ["Ga", 0.1667, 0.8333, 0.4662], ["Ga", 0.0, 0.0, 0.4662], ["Ga", 0.1667, 0.3333, 0.4662], ["Ga", 0.3333, 0.6667, 0.4662], ["Ga", 0.3333, 0.1667, 0.4662], ["Ga", 0.5, 0.5, 0.4662], ["Ga", 0.6667, 0.8333, 0.4662], ["Ga", 0.5, 0.0, 0.4662], ["Ga", 0.6667, 0.3333, 0.4662], ["Ga", 0.8333, 0.6667, 0.4662], ["Ga", 0.8333, 0.1667, 0.4662], ["N", 0.1667, 0.6667, 0.4531], ["N", 0.3333, 1.0, 0.4531], ["N", 0.1667, 0.1667, 0.4531], ["N", 0.3333, 0.5, 0.4531], ["N", 0.5, 0.8333, 0.4531], ["N", 0.5, 0.3333, 0.4531], ["N", 0.6667, 0.6667, 0.4531], ["N", 0.8333, 1.0, 0.4531], ["N", 0.6667, 0.1667, 0.4531], ["N", 0.8333, 0.5, 0.4531], ["N", 0.0, 0.8333, 0.4531], ["N", 1.0, 0.3333, 0.4531], ["Ga", 0.1667, 0.6667, 0.4132], ["Ga", 0.3333, 1.0, 0.4132], ["Ga", 0.1667, 0.1667, 0.4132], ["Ga", 0.3333, 0.5, 0.4132], ["Ga", 0.5, 0.8333, 0.4132], ["Ga", 0.5, 0.3333, 0.4132], ["Ga", 0.6667, 0.6667, 0.4132], ["Ga", 0.8333, 1.0, 0.4132], ["Ga", 0.6667, 0.1667, 0.4132], ["Ga", 0.8333, 0.5, 0.4132], ["Ga", 0.0, 0.8333, 0.4132], ["Ga", 1.0, 0.3333, 0.4132], ["N", 0.0, 0.5, 0.4002], ["N", 0.1667, 0.8333, 0.4002], ["N", 0.0, 0.0, 0.4002], ["N", 0.1667, 0.3333, 0.4002], ["N", 0.3333, 0.6667, 0.4002], ["N", 0.3333, 0.1667, 0.4002], ["N", 0.5, 0.5, 0.4002], ["N", 0.6667, 0.8333, 0.4002], ["N", 0.5, 0.0, 0.4002], ["N", 0.6667, 0.3333, 0.4002], ["N", 0.8333, 0.6667, 0.4002], ["N", 0.8333, 0.1667, 0.4002], ["Ga", 0.0, 0.5, 0.3602], ["Ga", 0.1667, 0.8333, 0.3602], ["Ga", 0.0, 0.0, 0.3602], ["Ga", 0.1667, 0.3333, 0.3602], ["Ga", 0.3333, 0.6667, 0.3602], ["Ga", 0.3333, 0.1667, 0.3602], ["Ga", 0.5, 0.5, 0.3602], ["Ga", 0.6667, 0.8333, 0.3602], ["Ga", 0.5, 0.0, 0.3602], ["Ga", 0.6667, 0.3333, 0.3602], ["Ga", 0.8333, 0.6667, 0.3602], ["Ga", 0.8333, 0.1667, 0.3602], ["N", 0.1667, 0.6667, 0.3472], ["N", 0.3333, 1.0, 0.3472], ["N", 0.1667, 0.1667, 0.3472], ["N", 0.3333, 0.5, 0.3472], ["N", 0.5, 0.8333, 0.3472], ["N", 0.5, 0.3333, 0.3472], ["N", 0.6667, 0.6667, 0.3472], ["N", 0.8333, 1.0, 0.3472], ["N", 0.6667, 0.1667, 0.3472], ["N", 0.8333, 0.5, 0.3472], ["N", 0.0, 0.8333, 0.3472], ["N", 1.0, 0.3333, 0.3472], ["H", 0.3333, 1.0, 0.3264], ["H", 0.1667, 0.1667, 0.3264], ["H", 0.3333, 0.5, 0.3264], ["H", 0.5, 0.8333, 0.3264], ["H", 0.6667, 0.6667, 0.3264], ["H", 0.6667, 0.1667, 0.3264], ["H", 0.8333, 0.5, 0.3264], ["H", 0.0, 0.8333, 0.3264], ["H", 1.0, 0.3333, 0.3264], ["Ga", 0.0056, 0.5051, 0.0008], ["Ga", 0.1662, 0.8372, 0.999], ["Ga", 0.0036, 0.0057, 0.0001], ["Ga", 0.1711, 0.3396, 0.0002], ["Ga", 0.3372, 0.6753, 0.998], ["Ga", 0.3377, 0.1724, 0.0014], ["Ga", 0.5026, 0.5036, 0.9994], ["Ga", 0.6706, 0.8366, 0.0007], ["Ga", 0.507, 0.005, 0.9983], ["Ga", 0.673, 0.3403, 0.0008], ["Ga", 0.8367, 0.6672, 0.0013], ["Ga", 0.8387, 0.1687, 0.0017], ["N", 0.1706, 0.6729, 0.0124], ["N", 0.338, 0.0029, 0.0122], ["N", 0.1697, 0.1713, 0.0132], ["N", 0.3369, 0.5071, 0.0123], ["N", 0.5052, 0.8396, 0.0127], ["N", 0.5048, 0.3387, 0.0133], ["N", 0.6696, 0.6691, 0.0129], ["N", 0.8365, 0.0016, 0.0138], ["N", 0.6711, 0.1709, 0.0125], ["N", 0.8389, 0.5024, 0.0144], ["N", 0.0016, 0.8386, 0.0132], ["N", 0.0039, 0.3376, 0.0137], ["Ga", 0.1678, 0.6679, 0.0525], ["Ga", 0.3341, 0.9999, 0.0523], ["Ga", 0.1668, 0.1672, 0.053], ["Ga", 0.334, 0.5015, 0.0523], ["Ga", 0.5004, 0.8342, 0.0525], ["Ga", 0.5008, 0.3344, 0.053], ["Ga", 0.6669, 0.6668, 0.0528], ["Ga", 0.8338, 0.9997, 0.0533], ["Ga", 0.6666, 0.1667, 0.0527], ["Ga", 0.8342, 0.5001, 0.0535], ["Ga", 0.0006, 0.8342, 0.0529], ["Ga", 0.0008, 0.3342, 0.0532], ["N", 0.0, 0.5, 0.066], ["N", 0.1667, 0.8333, 0.066], ["N", 0.0, 0.0, 0.066], ["N", 0.1667, 0.3333, 0.066], ["N", 0.3333, 0.6667, 0.066], ["N", 0.3333, 0.1667, 0.066], ["N", 0.5, 0.5, 0.066], ["N", 0.6667, 0.8333, 0.066], ["N", 0.5, 0.0, 0.066], ["N", 0.6667, 0.3333, 0.066], ["N", 0.8333, 0.6667, 0.066], ["N", 0.8333, 0.1667, 0.066], ["Ga", 0.0, 0.5, 0.1059], ["Ga", 0.1667, 0.8333, 0.1059], ["Ga", 0.0, 0.0, 0.1059], ["Ga", 0.1667, 0.3333, 0.1059], ["Ga", 0.3333, 0.6667, 0.1059], ["Ga", 0.3333, 0.1667, 0.1059], ["Ga", 0.5, 0.5, 0.1059], ["Ga", 0.6667, 0.8333, 0.1059], ["Ga", 0.5, 0.0, 0.1059], ["Ga", 0.6667, 0.3333, 0.1059], ["Ga", 0.8333, 0.6667, 0.1059], ["Ga", 0.8333, 0.1667, 0.1059], ["N", 0.1667, 0.6667, 0.119], ["N", 0.3333, 1.0, 0.119], ["N", 0.1667, 0.1667, 0.119], ["N", 0.3333, 0.5, 0.119], ["N", 0.5, 0.8333, 0.119], ["N", 0.5, 0.3333, 0.119], ["N", 0.6667, 0.6667, 0.119], ["N", 0.8333, 1.0, 0.119], ["N", 0.6667, 0.1667, 0.119], ["N", 0.8333, 0.5, 0.119], ["N", 0.0, 0.8333, 0.119], ["N", 1.0, 0.3333, 0.119], ["Ga", 0.1667, 0.6667, 0.1589], ["Ga", 0.3333, 1.0, 0.1589], ["Ga", 0.1667, 0.1667, 0.1589], ["Ga", 0.3333, 0.5, 0.1589], ["Ga", 0.5, 0.8333, 0.1589], ["Ga", 0.5, 0.3333, 0.1589], ["Ga", 0.6667, 0.6667, 0.1589], ["Ga", 0.8333, 1.0, 0.1589], ["Ga", 0.6667, 0.1667, 0.1589], ["Ga", 0.8333, 0.5, 0.1589], ["Ga", 0.0, 0.8333, 0.1589], ["Ga", 1.0, 0.3333, 0.1589], ["N", 0.0, 0.5, 0.1719], ["N", 0.1667, 0.8333, 0.1719], ["N", 0.0, 0.0, 0.1719], ["N", 0.1667, 0.3333, 0.1719], ["N", 0.3333, 0.6667, 0.1719], ["N", 0.3333, 0.1667, 0.1719], ["N", 0.5, 0.5, 0.1719], ["N", 0.6667, 0.8333, 0.1719], ["N", 0.5, 0.0, 0.1719], ["N", 0.6667, 0.3333, 0.1719], ["N", 0.8333, 0.6667, 0.1719], ["N", 0.8333, 0.1667, 0.1719], ["Ga", 0.0, 0.5, 0.2118], ["Ga", 0.1667, 0.8333, 0.2118], ["Ga", 0.0, 0.0, 0.2118], ["Ga", 0.1667, 0.3333, 0.2118], ["Ga", 0.3333, 0.6667, 0.2118], ["Ga", 0.3333, 0.1667, 0.2118], ["Ga", 0.5, 0.5, 0.2118], ["Ga", 0.6667, 0.8333, 0.2118], ["Ga", 0.5, 0.0, 0.2118], ["Ga", 0.6667, 0.3333, 0.2118], ["Ga", 0.8333, 0.6667, 0.2118], ["Ga", 0.8333, 0.1667, 0.2118], ["N", 0.1667, 0.6667, 0.2249], ["N", 0.3333, 1.0, 0.2249], ["N", 0.1667, 0.1667, 0.2249], ["N", 0.3333, 0.5, 0.2249], ["N", 0.5, 0.8333, 0.2249], ["N", 0.5, 0.3333, 0.2249], ["N", 0.6667, 0.6667, 0.2249], ["N", 0.8333, 1.0, 0.2249], ["N", 0.6667, 0.1667, 0.2249], ["N", 0.8333, 0.5, 0.2249], ["N", 0.0, 0.8333, 0.2249], ["N", 1.0, 0.3333, 0.2249], ["H", 0.3333, 1.0, 0.2457], ["H", 0.1667, 0.1667, 0.2457], ["H", 0.3333, 0.5, 0.2457], ["H", 0.5, 0.8333, 0.2457], ["H", 0.6667, 0.6667, 0.2457], ["H", 0.6667, 0.1667, 0.2457], ["H", 0.8333, 0.5, 0.2457], ["H", 0.0, 0.8333, 0.2457], ["H", 1.0, 0.3333, 0.2457], ["O", 0.2211, 0.7869, 0.7248], ["O", 0.8071, 0.9812, 0.6497], ["O", 0.478, 0.7425, 0.9127], ["O", 0.064, 0.0632, 0.8058], ["Zn", 0.3973, 0.542, 0.7306], ["O", 0.9952, 0.4738, 0.61], ["Ti", 0.3893, 0.1358, 0.8971], ["O", 0.6312, 0.4481, 0.6996], ["O", 0.8419, 0.3321, 0.927], ["O", 0.0366, 0.2648, 0.9135], ["O", 0.9259, 0.581, 0.6862], ["Zn", 0.403, 0.8423, 0.9327], ["O", 0.649, 0.3396, 0.6096], ["O", 0.3132, 0.4934, 0.874], ["O", 0.7908, 0.3217, 0.7135], ["O", 0.9642, 0.5257, 0.7437], ["O", 0.4689, 0.2969, 0.8024], ["O", 0.255, 0.1869, 0.9089], ["Zn", 0.9873, 0.8252, 0.9454], ["Zn", 0.8735, 0.3283, 0.7525], ["O", 0.0192, 0.9892, 0.7531], ["Zn", 0.1844, 0.0255, 0.6311], ["O", 0.3007, 0.0322, 0.7689], ["O", 0.1531, 0.3318, 0.609], ["O", 0.9876, 0.8562, 0.6561], ["O", 0.7376, 0.4305, 0.8308], ["O", 0.5057, 0.5065, 0.9617], ["O", 0.7233, 0.8409, 0.7532], ["O", 0.0065, 0.4913, 0.9623], ["Zn", 0.876, 0.391, 0.8428], ["Ti", 0.2326, 0.2239, 0.6902], ["O", 0.1408, 0.5183, 0.6999], ["Ti", 0.8769, 0.1679, 0.8863], ["O", 0.541, 0.25, 0.9177], ["Zn", 0.9478, 0.4048, 0.6869], ["Ti", 0.1474, 0.6085, 0.7319], ["O", 0.8587, 0.159, 0.9639], ["Ti", 0.489, 0.6476, 0.8838], ["O", 0.7928, 0.7167, 0.7952], ["O", 0.1512, 0.3311, 0.9626], ["Zn", 0.6553, 0.1813, 0.9375], ["Ti", 0.5107, 0.2078, 0.6355], ["O", 0.5674, 0.7641, 0.854], ["O", 0.3634, 0.4042, 0.7013], ["Zn", 0.5586, 0.2644, 0.8351], ["O", 0.3605, 0.7014, 0.9614], ["Zn", 0.5035, 0.1399, 0.7787], ["O", 0.8279, 0.1636, 0.6085], ["Ti", 0.1667, 0.0836, 0.7747], ["O", 0.4875, 0.5178, 0.609], ["Zn", 0.3254, 0.3471, 0.6283], ["O", 0.3409, 0.1869, 0.9634], ["Ti", 0.7279, 0.111, 0.7994], ["O", 0.2592, 0.2703, 0.7637], ["Zn", 0.5048, 0.247, 0.7093], ["O", 0.5523, 0.665, 0.7055], ["Zn", 0.9552, 0.108, 0.7354], ["O", 0.0015, 0.0148, 0.9614], ["O", 0.3862, 0.5453, 0.6563], ["O", 0.0618, 0.1778, 0.7023], ["O", 0.5195, 0.0062, 0.6086], ["Zn", 0.5043, 0.6639, 0.9467], ["O", 0.0622, 0.2645, 0.8603], ["Ti", 0.4515, 0.3521, 0.7704], ["O", 0.5191, 0.54, 0.7624], ["Ti", 0.5052, 0.696, 0.631], ["O", 0.8792, 0.2517, 0.8144], ["Zn", 0.6735, 0.1158, 0.7221], ["Ti", 0.8604, 0.8513, 0.6327], ["O", 0.6824, 0.8414, 0.9623], ["O", 0.0713, 0.5246, 0.8471], ["O", 0.7539, 0.9568, 0.8088], ["Zn", 0.683, 0.8467, 0.7141], ["Zn", 0.2031, 0.302, 0.8901], ["O", 0.2058, 0.1923, 0.654], ["Ti", 0.9854, 0.3191, 0.9453], ["O", 0.2959, 0.1229, 0.7078], ["O", 0.8003, 0.2509, 0.8715], ["O", 0.3627, 0.6917, 0.6097], ["O", 0.8628, 0.6512, 0.9649], ["Ti", 0.8229, 0.9678, 0.9403], ["O", 0.9717, 0.303, 0.6588], ["Ti", 0.8546, 0.5015, 0.9428], ["Zn", 0.1666, 0.3881, 0.7735], ["Zn", 0.3308, 0.0172, 0.9497], ["O", 0.1783, 0.8636, 0.6101], ["O", 0.6851, 0.3638, 0.9631], ["O", 0.9848, 0.2487, 0.7612], ["Zn", 0.0241, 0.1982, 0.8212], ["O", 0.787, 0.0386, 0.7102], ["Zn", 0.0646, 0.745, 0.6665], ["Ti", 0.5383, 0.5309, 0.6796], ["O", 0.8024, 0.6414, 0.7364], ["Ti", 0.9892, 0.3199, 0.6223], ["O", 0.8196, 0.685, 0.6105], ["O", 0.5126, 0.0238, 0.96], ["Ti", 0.7461, 0.8671, 0.8434], ["O", 0.1922, 0.3983, 0.8121], ["O", 0.5395, 0.2877, 0.7491], ["O", 0.3494, 0.9637, 0.9123], ["Ti", 0.7082, 0.6781, 0.7618], ["O", 0.4302, 0.1716, 0.8629], ["O", 0.8705, 0.8607, 0.9195], ["Zn", 0.33, 0.849, 0.625], ["O", 0.8358, 0.0144, 0.8641], ["O", 0.7611, 0.0488, 0.9156], ["O", 0.5107, 0.356, 0.6534], ["Ti", 0.6651, 0.0207, 0.6337], ["Ti", 0.1733, 0.4478, 0.8463], ["O", 0.8197, 0.7555, 0.8537], ["O", 0.6541, 0.6598, 0.6537], ["O", 0.2451, 0.7634, 0.6625], ["Zn", 0.5139, 0.3559, 0.9455], ["Zn", 0.2678, 0.6064, 0.6708], ["O", 0.598, 0.5878, 0.8953], ["Zn", 0.8819, 0.9234, 0.7857], ["O", 0.49, 0.0527, 0.7095], ["O", 0.6447, 0.1481, 0.652], ["O", 0.5806, 0.114, 0.8132], ["Zn", 0.414, 0.9424, 0.677], ["O", 0.2604, 0.5584, 0.7515], ["O", 0.6638, 0.8295, 0.6097], ["O", 0.5213, 0.8504, 0.6521], ["O", 0.3679, 0.046, 0.6506], ["O", 0.3551, 0.1896, 0.6095], ["Zn", 0.303, 0.9799, 0.7304], ["Zn", 0.9142, 0.114, 0.6762], ["Zn", 0.8001, 0.6965, 0.8937], ["Zn", 0.657, 0.5135, 0.6244], ["O", 0.6939, 0.1486, 0.7632], ["O", 0.9904, 0.9813, 0.6094], ["Zn", 0.1761, 0.1834, 0.9456], ["Ti", 0.8106, 0.5103, 0.7149], ["O", 0.1608, 0.8588, 0.9618], ["Zn", 0.7821, 0.6118, 0.8281], ["O", 0.8769, 0.5976, 0.9131]]}, "structure_after_r2scan": {"lattice_angstrom": [[9.567, 5.524, 0.0], [-9.567, 5.524, 0.0], [0.0, 0.0, 49.046]], "sites_fractional": [["Ga", 0.9985, 0.4975, 0.5731], ["Ga", 0.165, 0.8347, 0.573], ["Ga", 0.998, 0.9963, 0.5721], ["Ga", 0.1652, 0.3302, 0.5711], ["Ga", 0.3335, 0.6651, 0.572], ["Ga", 0.3371, 0.1662, 0.5719], ["Ga", 0.4968, 0.4994, 0.5714], ["Ga", 0.6641, 0.8285, 0.5717], ["Ga", 0.5008, 0.9981, 0.5711], ["Ga", 0.6651, 0.3322, 0.5725], ["Ga", 0.8328, 0.6679, 0.5727], ["Ga", 0.8281, 0.161, 0.5701], ["N", 0.1654, 0.6653, 0.5603], ["N", 0.3342, 0.9988, 0.5588], ["N", 0.1665, 0.1632, 0.5595], ["N", 0.3296, 0.4979, 0.5586], ["N", 0.4996, 0.8309, 0.5584], ["N", 0.5002, 0.3346, 0.5586], ["N", 0.6651, 0.6641, 0.5586], ["N", 0.8312, 0.9956, 0.5588], ["N", 0.6653, 0.167, 0.5585], ["N", 0.8334, 0.5001, 0.5601], ["N", 0.9988, 0.8312, 0.5588], ["N", 0.9974, 0.3299, 0.5588], ["Ga", 0.1665, 0.6667, 0.5199], ["Ga", 0.3333, 0.9998, 0.5193], ["Ga", 0.1668, 0.1659, 0.5194], ["Ga", 0.3331, 0.5001, 0.519], ["Ga", 0.5001, 0.833, 0.519], ["Ga", 0.5001, 0.3336, 0.5192], ["Ga", 0.6668, 0.6664, 0.5191], ["Ga", 0.8331, 0.999, 0.519], ["Ga", 0.6662, 0.1671, 0.5189], ["Ga", 0.8334, 0.5003, 0.5198], ["Ga", 0.9999, 0.8327, 0.5193], ["Ga", 0.9999, 0.3334, 0.5191], ["N", 0.0, 0.5, 0.5061], ["N", 0.1667, 0.8333, 0.5061], ["N", 0.0, 0.0, 0.5061], ["N", 0.1667, 0.3333, 0.5061], ["N", 0.3333, 0.6667, 0.5061], ["N", 0.3333, 0.1667, 0.5061], ["N", 0.5, 0.5, 0.5061], ["N", 0.6667, 0.8333, 0.5061], ["N", 0.5, 0.0, 0.5061], ["N", 0.6667, 0.3333, 0.5061], ["N", 0.8333, 0.6667, 0.5061], ["N", 0.8333, 0.1667, 0.5061], ["Ga", 0.0, 0.5, 0.4662], ["Ga", 0.1667, 0.8333, 0.4662], ["Ga", 0.0, 0.0, 0.4662], ["Ga", 0.1667, 0.3333, 0.4662], ["Ga", 0.3333, 0.6667, 0.4662], ["Ga", 0.3333, 0.1667, 0.4662], ["Ga", 0.5, 0.5, 0.4662], ["Ga", 0.6667, 0.8333, 0.4662], ["Ga", 0.5, 0.0, 0.4662], ["Ga", 0.6667, 0.3333, 0.4662], ["Ga", 0.8333, 0.6667, 0.4662], ["Ga", 0.8333, 0.1667, 0.4662], ["N", 0.1667, 0.6667, 0.4531], ["N", 0.3333, 1.0, 0.4531], ["N", 0.1667, 0.1667, 0.4531], ["N", 0.3333, 0.5, 0.4531], ["N", 0.5, 0.8333, 0.4531], ["N", 0.5, 0.3333, 0.4531], ["N", 0.6667, 0.6667, 0.4531], ["N", 0.8333, 1.0, 0.4531], ["N", 0.6667, 0.1667, 0.4531], ["N", 0.8333, 0.5, 0.4531], ["N", 0.0, 0.8333, 0.4531], ["N", 1.0, 0.3333, 0.4531], ["Ga", 0.1667, 0.6667, 0.4132], ["Ga", 0.3333, 1.0, 0.4132], ["Ga", 0.1667, 0.1667, 0.4132], ["Ga", 0.3333, 0.5, 0.4132], ["Ga", 0.5, 0.8333, 0.4132], ["Ga", 0.5, 0.3333, 0.4132], ["Ga", 0.6667, 0.6667, 0.4132], ["Ga", 0.8333, 1.0, 0.4132], ["Ga", 0.6667, 0.1667, 0.4132], ["Ga", 0.8333, 0.5, 0.4132], ["Ga", 0.0, 0.8333, 0.4132], ["Ga", 1.0, 0.3333, 0.4132], ["N", 0.0, 0.5, 0.4002], ["N", 0.1667, 0.8333, 0.4002], ["N", 0.0, 0.0, 0.4002], ["N", 0.1667, 0.3333, 0.4002], ["N", 0.3333, 0.6667, 0.4002], ["N", 0.3333, 0.1667, 0.4002], ["N", 0.5, 0.5, 0.4002], ["N", 0.6667, 0.8333, 0.4002], ["N", 0.5, 0.0, 0.4002], ["N", 0.6667, 0.3333, 0.4002], ["N", 0.8333, 0.6667, 0.4002], ["N", 0.8333, 0.1667, 0.4002], ["Ga", 0.0, 0.5, 0.3602], ["Ga", 0.1667, 0.8333, 0.3602], ["Ga", 0.0, 0.0, 0.3602], ["Ga", 0.1667, 0.3333, 0.3602], ["Ga", 0.3333, 0.6667, 0.3602], ["Ga", 0.3333, 0.1667, 0.3602], ["Ga", 0.5, 0.5, 0.3602], ["Ga", 0.6667, 0.8333, 0.3602], ["Ga", 0.5, 0.0, 0.3602], ["Ga", 0.6667, 0.3333, 0.3602], ["Ga", 0.8333, 0.6667, 0.3602], ["Ga", 0.8333, 0.1667, 0.3602], ["N", 0.1667, 0.6667, 0.3472], ["N", 0.3333, 1.0, 0.3472], ["N", 0.1667, 0.1667, 0.3472], ["N", 0.3333, 0.5, 0.3472], ["N", 0.5, 0.8333, 0.3472], ["N", 0.5, 0.3333, 0.3472], ["N", 0.6667, 0.6667, 0.3472], ["N", 0.8333, 1.0, 0.3472], ["N", 0.6667, 0.1667, 0.3472], ["N", 0.8333, 0.5, 0.3472], ["N", 0.0, 0.8333, 0.3472], ["N", 1.0, 0.3333, 0.3472], ["H", 0.3333, 1.0, 0.3264], ["H", 0.1667, 0.1667, 0.3264], ["H", 0.3333, 0.5, 0.3264], ["H", 0.5, 0.8333, 0.3264], ["H", 0.6667, 0.6667, 0.3264], ["H", 0.6667, 0.1667, 0.3264], ["H", 0.8333, 0.5, 0.3264], ["H", 0.0, 0.8333, 0.3264], ["H", 1.0, 0.3333, 0.3264], ["Ga", 0.0027, 0.5021, 0.0009], ["Ga", 0.1631, 0.8347, 0.9991], ["Ga", 0.0005, 0.003, 0.0001], ["Ga", 0.1682, 0.3378, 0.9998], ["Ga", 0.3347, 0.6737, 0.9983], ["Ga", 0.335, 0.1705, 0.0015], ["Ga", 0.4998, 0.5013, 0.9993], ["Ga", 0.6677, 0.834, 0.0008], ["Ga", 0.5046, 0.0032, 0.9983], ["Ga", 0.6701, 0.3383, 0.0007], ["Ga", 0.8341, 0.6646, 0.0013], ["Ga", 0.8358, 0.1663, 0.0018], ["N", 0.1676, 0.6706, 0.0125], ["N", 0.3354, 0.001, 0.0122], ["N", 0.1669, 0.1697, 0.0131], ["N", 0.3343, 0.505, 0.0123], ["N", 0.5032, 0.838, 0.0128], ["N", 0.5024, 0.3369, 0.0134], ["N", 0.667, 0.6666, 0.0129], ["N", 0.8339, 0.9994, 0.0138], ["N", 0.6689, 0.1693, 0.0125], ["N", 0.8366, 0.5, 0.0144], ["N", 0.999, 0.8363, 0.0133], ["N", 0.0014, 0.3351, 0.0137], ["Ga", 0.1672, 0.6675, 0.0525], ["Ga", 0.3338, 0.9996, 0.0523], ["Ga", 0.1664, 0.1671, 0.0529], ["Ga", 0.3335, 0.501, 0.0523], ["Ga", 0.5002, 0.8341, 0.0525], ["Ga", 0.5005, 0.3343, 0.053], ["Ga", 0.6665, 0.6664, 0.0528], ["Ga", 0.8334, 0.9994, 0.0533], ["Ga", 0.6663, 0.1666, 0.0526], ["Ga", 0.8339, 0.4998, 0.0535], ["Ga", 0.0002, 0.834, 0.0529], ["Ga", 0.0005, 0.3339, 0.0532], ["N", 0.0, 0.5, 0.066], ["N", 0.1667, 0.8333, 0.066], ["N", 0.0, 0.0, 0.066], ["N", 0.1667, 0.3333, 0.066], ["N", 0.3333, 0.6667, 0.066], ["N", 0.3333, 0.1667, 0.066], ["N", 0.5, 0.5, 0.066], ["N", 0.6667, 0.8333, 0.066], ["N", 0.5, 0.0, 0.066], ["N", 0.6667, 0.3333, 0.066], ["N", 0.8333, 0.6667, 0.066], ["N", 0.8333, 0.1667, 0.066], ["Ga", 0.0, 0.5, 0.1059], ["Ga", 0.1667, 0.8333, 0.1059], ["Ga", 0.0, 0.0, 0.1059], ["Ga", 0.1667, 0.3333, 0.1059], ["Ga", 0.3333, 0.6667, 0.1059], ["Ga", 0.3333, 0.1667, 0.1059], ["Ga", 0.5, 0.5, 0.1059], ["Ga", 0.6667, 0.8333, 0.1059], ["Ga", 0.5, 0.0, 0.1059], ["Ga", 0.6667, 0.3333, 0.1059], ["Ga", 0.8333, 0.6667, 0.1059], ["Ga", 0.8333, 0.1667, 0.1059], ["N", 0.1667, 0.6667, 0.119], ["N", 0.3333, 1.0, 0.119], ["N", 0.1667, 0.1667, 0.119], ["N", 0.3333, 0.5, 0.119], ["N", 0.5, 0.8333, 0.119], ["N", 0.5, 0.3333, 0.119], ["N", 0.6667, 0.6667, 0.119], ["N", 0.8333, 1.0, 0.119], ["N", 0.6667, 0.1667, 0.119], ["N", 0.8333, 0.5, 0.119], ["N", 0.0, 0.8333, 0.119], ["N", 1.0, 0.3333, 0.119], ["Ga", 0.1667, 0.6667, 0.1589], ["Ga", 0.3333, 1.0, 0.1589], ["Ga", 0.1667, 0.1667, 0.1589], ["Ga", 0.3333, 0.5, 0.1589], ["Ga", 0.5, 0.8333, 0.1589], ["Ga", 0.5, 0.3333, 0.1589], ["Ga", 0.6667, 0.6667, 0.1589], ["Ga", 0.8333, 1.0, 0.1589], ["Ga", 0.6667, 0.1667, 0.1589], ["Ga", 0.8333, 0.5, 0.1589], ["Ga", 0.0, 0.8333, 0.1589], ["Ga", 1.0, 0.3333, 0.1589], ["N", 0.0, 0.5, 0.1719], ["N", 0.1667, 0.8333, 0.1719], ["N", 0.0, 0.0, 0.1719], ["N", 0.1667, 0.3333, 0.1719], ["N", 0.3333, 0.6667, 0.1719], ["N", 0.3333, 0.1667, 0.1719], ["N", 0.5, 0.5, 0.1719], ["N", 0.6667, 0.8333, 0.1719], ["N", 0.5, 0.0, 0.1719], ["N", 0.6667, 0.3333, 0.1719], ["N", 0.8333, 0.6667, 0.1719], ["N", 0.8333, 0.1667, 0.1719], ["Ga", 0.0, 0.5, 0.2118], ["Ga", 0.1667, 0.8333, 0.2118], ["Ga", 0.0, 0.0, 0.2118], ["Ga", 0.1667, 0.3333, 0.2118], ["Ga", 0.3333, 0.6667, 0.2118], ["Ga", 0.3333, 0.1667, 0.2118], ["Ga", 0.5, 0.5, 0.2118], ["Ga", 0.6667, 0.8333, 0.2118], ["Ga", 0.5, 0.0, 0.2118], ["Ga", 0.6667, 0.3333, 0.2118], ["Ga", 0.8333, 0.6667, 0.2118], ["Ga", 0.8333, 0.1667, 0.2118], ["N", 0.1667, 0.6667, 0.2249], ["N", 0.3333, 1.0, 0.2249], ["N", 0.1667, 0.1667, 0.2249], ["N", 0.3333, 0.5, 0.2249], ["N", 0.5, 0.8333, 0.2249], ["N", 0.5, 0.3333, 0.2249], ["N", 0.6667, 0.6667, 0.2249], ["N", 0.8333, 1.0, 0.2249], ["N", 0.6667, 0.1667, 0.2249], ["N", 0.8333, 0.5, 0.2249], ["N", 0.0, 0.8333, 0.2249], ["N", 1.0, 0.3333, 0.2249], ["H", 0.3333, 1.0, 0.2457], ["H", 0.1667, 0.1667, 0.2457], ["H", 0.3333, 0.5, 0.2457], ["H", 0.5, 0.8333, 0.2457], ["H", 0.6667, 0.6667, 0.2457], ["H", 0.6667, 0.1667, 0.2457], ["H", 0.8333, 0.5, 0.2457], ["H", 0.0, 0.8333, 0.2457], ["H", 1.0, 0.3333, 0.2457], ["O", 0.2162, 0.7604, 0.7259], ["O", 0.8012, 0.9664, 0.6496], ["O", 0.4645, 0.7299, 0.9124], ["O", 0.056, 0.0352, 0.8066], ["Zn", 0.3907, 0.5157, 0.7307], ["O", 0.9916, 0.4618, 0.6104], ["Ti", 0.3796, 0.1237, 0.897], ["O", 0.624, 0.4235, 0.6995], ["O", 0.8348, 0.3266, 0.9269], ["O", 0.0228, 0.2457, 0.9136], ["O", 0.9186, 0.5587, 0.6863], ["Zn", 0.3931, 0.8334, 0.9326], ["O", 0.6462, 0.3298, 0.6098], ["O", 0.2996, 0.4741, 0.8747], ["O", 0.7831, 0.2964, 0.7132], ["O", 0.9563, 0.4974, 0.7439], ["O", 0.4631, 0.2675, 0.8019], ["O", 0.2441, 0.1717, 0.9093], ["Zn", 0.9834, 0.8137, 0.9443], ["Zn", 0.8656, 0.3008, 0.7526], ["O", 0.012, 0.9601, 0.7537], ["Zn", 0.179, 0.0101, 0.631], ["O", 0.2953, 0.0058, 0.769], ["O", 0.1503, 0.3203, 0.6092], ["O", 0.9802, 0.8391, 0.6563], ["O", 0.7273, 0.4047, 0.8316], ["O", 0.4987, 0.501, 0.9616], ["O", 0.7151, 0.8129, 0.754], ["O", 0.9981, 0.4823, 0.9626], ["Zn", 0.8641, 0.3612, 0.8426], ["Ti", 0.227, 0.2, 0.6901], ["O", 0.1329, 0.4945, 0.6998], ["Ti", 0.8648, 0.1439, 0.8863], ["O", 0.5318, 0.2422, 0.9172], ["Zn", 0.9396, 0.3824, 0.6867], ["Ti", 0.14, 0.581, 0.7323], ["O", 0.8503, 0.152, 0.964], ["Ti", 0.475, 0.6288, 0.8847], ["O", 0.7866, 0.6893, 0.7953], ["O", 0.143, 0.3246, 0.9624], ["Zn", 0.6473, 0.1758, 0.9373], ["Ti", 0.5058, 0.193, 0.6351], ["O", 0.5528, 0.7397, 0.8543], ["O", 0.3569, 0.3811, 0.7007], ["Zn", 0.5499, 0.2364, 0.8351], ["O", 0.355, 0.6977, 0.9617], ["Zn", 0.4972, 0.1109, 0.7787], ["O", 0.8254, 0.152, 0.6084], ["Ti", 0.1592, 0.0534, 0.7755], ["O", 0.4835, 0.5067, 0.6091], ["Zn", 0.3207, 0.332, 0.6288], ["O", 0.3357, 0.1831, 0.9636], ["Ti", 0.7205, 0.0834, 0.7995], ["O", 0.2487, 0.239, 0.764], ["Zn", 0.5, 0.2209, 0.7088], ["O", 0.5466, 0.6406, 0.7061], ["Zn", 0.9508, 0.0807, 0.7358], ["O", 0.9951, 0.0081, 0.9616], ["O", 0.3816, 0.5321, 0.6563], ["O", 0.057, 0.1531, 0.7027], ["O", 0.517, 0.9966, 0.6086], ["Zn", 0.4966, 0.6579, 0.9467], ["O", 0.0496, 0.2411, 0.8603], ["Ti", 0.4423, 0.3212, 0.7699], ["O", 0.5112, 0.5102, 0.7623], ["Ti", 0.5, 0.6823, 0.6314], ["O", 0.8702, 0.2231, 0.8149], ["Zn", 0.6674, 0.0897, 0.7221], ["Ti", 0.8568, 0.8393, 0.6324], ["O", 0.6763, 0.8332, 0.9625], ["O", 0.0584, 0.4988, 0.8466], ["O", 0.7443, 0.9279, 0.8091], ["Zn", 0.6778, 0.8216, 0.7148], ["Zn", 0.1895, 0.2837, 0.8905], ["O", 0.1988, 0.1723, 0.6538], ["Ti", 0.9756, 0.309, 0.945], ["O", 0.2906, 0.0985, 0.7076], ["O", 0.7857, 0.2254, 0.8719], ["O", 0.3595, 0.6812, 0.6099], ["O", 0.8566, 0.6447, 0.9651], ["Ti", 0.8181, 0.9582, 0.9407], ["O", 0.9677, 0.2829, 0.6589], ["Ti", 0.8501, 0.496, 0.9431], ["Zn", 0.1577, 0.3586, 0.7736], ["Zn", 0.3259, 0.013, 0.9501], ["O", 0.1744, 0.852, 0.61], ["O", 0.6782, 0.3587, 0.963], ["O", 0.9743, 0.2185, 0.762], ["Zn", 0.0185, 0.1724, 0.8214], ["O", 0.7823, 0.013, 0.7106], ["Zn", 0.0546, 0.7248, 0.6664], ["Ti", 0.5318, 0.5087, 0.6797], ["O", 0.7957, 0.6149, 0.7366], ["Ti", 0.9862, 0.3073, 0.6225], ["O", 0.8148, 0.6752, 0.6102], ["O", 0.5076, 0.0202, 0.9601], ["Ti", 0.7323, 0.8406, 0.8439], ["O", 0.1835, 0.3718, 0.8124], ["O", 0.5315, 0.2588, 0.7486], ["O", 0.3411, 0.9547, 0.9129], ["Ti", 0.7, 0.6497, 0.7622], ["O", 0.4167, 0.151, 0.8625], ["O", 0.8648, 0.8511, 0.9196], ["Zn", 0.3247, 0.8354, 0.6252], ["O", 0.823, 0.9878, 0.8647], ["O", 0.7512, 0.0347, 0.9161], ["O", 0.5009, 0.3389, 0.6533], ["Ti", 0.6622, 0.0099, 0.6337], ["Ti", 0.1623, 0.4245, 0.8463], ["O", 0.8039, 0.7283, 0.8542], ["O", 0.6473, 0.6412, 0.654], ["O", 0.2361, 0.7443, 0.6624], ["Zn", 0.5074, 0.3509, 0.9451], ["Zn", 0.2575, 0.5866, 0.6707], ["O", 0.5863, 0.5726, 0.8971], ["Zn", 0.8742, 0.8967, 0.7863], ["O", 0.484, 0.0266, 0.7093], ["O", 0.6432, 0.1383, 0.6517], ["O", 0.5734, 0.0862, 0.8136], ["Zn", 0.4088, 0.9209, 0.6765], ["O", 0.2515, 0.5274, 0.7516], ["O", 0.6588, 0.8174, 0.6099], ["O", 0.5171, 0.8394, 0.6523], ["O", 0.3664, 0.0306, 0.6505], ["O", 0.3516, 0.1761, 0.6094], ["Zn", 0.2965, 0.9541, 0.7301], ["Zn", 0.9109, 0.094, 0.6766], ["Zn", 0.7888, 0.6833, 0.8946], ["Zn", 0.6533, 0.5022, 0.6246], ["O", 0.6852, 0.1215, 0.7633], ["O", 0.9871, 0.9712, 0.6095], ["Zn", 0.169, 0.1753, 0.946], ["Ti", 0.8029, 0.4848, 0.7148], ["O", 0.1558, 0.8532, 0.9619], ["Zn", 0.7734, 0.5865, 0.8286], ["O", 0.8816, 0.5993, 0.9139]]}, "definitions": "The barrier for holes is the channel's valence edge less the insulator's, and that for electrons is the insulator's conduction edge less the channel's. By our own rule, the glass's valence edge passes over one filled level for every 20 anions, which in oxides usually puts it 0.2 to 0.7 eV under the highest, and with nitrogen can put it further. Its conduction edge passes over up to as many empty levels that are spread over fewer than ten atoms.", "run_times": ["r²SCAN and HSE06 on the channel's crystal (4 atoms): 11 s on 16 vCPUs (Intel Xeon).", "melt, quench and vibrations of the glass with PET-MAD, 6 runs (120 atoms): 2,623 to 2,769 s each on 4 vCPUs (AMD EPYC).", "r²SCAN relaxation of the glass in the DFT code, 6 runs (120 atoms): 228 to 1,535 s each on 16 vCPUs (AMD EPYC, Intel Xeon).", "levels of the glass in the DFT code, once with HSE06 and twice with dielectric-dependent PBE0, 6 runs (120 atoms): 412 to 1,030 s each on 16 vCPUs (AMD EPYC, Intel Xeon).", "melt and quench of the insulator on the channel with PET-MAD, 10 runs (304 atoms): 596 to 3,582 s each on 16 vCPUs (AMD EPYC, Intel Xeon).", "r²SCAN relaxation of the stack in the DFT code, 10 runs (394 atoms): 591 to 1,697 s each on 16 vCPUs (Intel Xeon)."]}